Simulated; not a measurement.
{"material": "amorphous Hf₀.₇B₀.₃O₁.₈₅ on monolayer MoS₂", "family": "amorphous insulators on monolayer channels", "design": {"channel": "MoS2", "host": "Hf", "guest": "B", "share": 0.3, "nitrogen": 0}, "what": "one periodic stack of amorphous Hf₀.₇B₀.₃O₁.₈₅ and monolayer MoS₂, with two interfaces", "formula": "Hf28Mo12B12H8O78S24", "method": "A stack is periodic, with one perfect trigonal prismatic sheet of 12 formula units between the two faces of a film of the insulator. The film was melted and quenched alone by the learned potential PET-MAD, with every mass set to 25 u, and four hydrogens on each face, which extra anions balance (two H₂O in an oxide). Restraints kept it within 21 Å, the anions apart, and each hydrogen on an anion near its face. That potential, with D3's dispersion, laid the sheet on the film and set the stack's height. Then r²SCAN+rVV10 relaxed its atoms for up to about eight steps at Γ, and r²SCAN at one other k-point lined up the sheet and the film's middle by the potentials at their atoms. The insulator's edges are medians over 6 cells of the glass alone, which PET-MAD quenched and r²SCAN relaxed. They are from PBE0 with 1/ε∞ of exact exchange, in one snapshot of PET-MAD's zero-point and 300 K vibrations. The sheet is cut from the 2H crystal, as r²SCAN+rVV10 relaxes that. Its edges are the free sheet's in HSE06, each moved as spin–orbit coupling moves r²SCAN's. The code is our DFT code, but for the crystal, the spin–orbit shifts and the glass's ε∞, which are VASP's.", "check_against_measurements": {"summary": "This method failed its check, against 20 barriers for holes by photoemission on MoS₂ and WS₂ of one or more layers. A change of insulator was 1.31 eV off (root mean square), where 0.5 was allowed and predicting no change gives 1.28. The values were 1.0 eV off, and the worst, one each of TiO₂ and ZnO, 2.5 eV. Three changes of channel on silica were 0.95 eV off, against 0.57. Six conduction edges by internal photoemission were from 0.4 eV too low to 1.4 eV too high. These figures are from before hydrogen was tethered to the anions in the melt. The channel's gap, which the barrier for electrons subtracts, is unchecked, as are the density, the permittivity and the bonds.", "properties": {}}, "caveats": ["The barriers rest on the dipoles of the film's faces, which the potential and the assumed amount of hydrogen set, and the standard errors leave that out. The potential feels no long-range field, and nothing keeps a film unpolarised. So a stack's barriers are for the film's middle, between faces whose own can differ by 2 eV. An insulator that is grown on a sheet may meet it quite differently, and its screening of the sheet's gap isn't included.", "A stack has a gap if r²SCAN gives it over 0.3 eV at its one k-point. The others are averaged in, and the mean is unsound if they are the majority.", "By our own rule, a cell is partly crystallised if its cations' strongest Bragg peak is over half a perfect crystal's. Glassy ones have 0.15 to 0.4 of it, and some lie between.", "The hybrid's gaps of these glasses can miss those of real films by about 2 eV either way. Silica's is 9.9 eV against a measured 8.9 (Afanas'ev and Stesmans, 2000).", "The quick quench leaves defects in some films, such as molecules of water, or silicon with under four anions."], "against_photoemission": "This very pair wasn't compared. In the check's HfO₂ on multilayer MoS₂, the barrier for holes is 0.19 eV above the median of 2 series of measurements (whose values span 0.2 eV). This design may miss by another amount.", "this_stack": {"electron_barrier_ev": 1.889, "hole_barrier_ev": 2.837, "r2scan_gap_at_one_k_point_ev": 2.129}, "mean_of_all_stacks": {"electron_barrier_ev": 2.389, "hole_barrier_ev": 2.337, "percent_with_a_gap": 100.0}, "partly_crystallised": false, "strongest_bragg_peak_of_the_cations": 0.27, "closest_pair_across_without_hydrogen": {"atoms": "S–B", "angstrom": 2.88}, "hydrogens_on_no_anion": 0, "oxygens_with_two_or_more_hydrogens": 1, "quench_ps": 14.4, "structure_from_learned_potential": {"lattice_angstrom": [[11.0, 0.0, 0.0], [-5.5, 9.526, 0.0], [0.0, 0.0, 23.858]], "sites_fractional": [["Mo", 0.1505, 0.6611, 0.0665], ["S", 0.8176, 0.3298, 0.0013], ["S", 0.8186, 0.3292, 0.1318], ["Mo", 0.3188, 0.9957, 0.0661], ["S", 0.983, 0.6599, 0.0018], ["S", 0.9846, 0.6628, 0.1318], ["Mo", 0.1515, 0.1627, 0.0658], ["S", 0.8175, 0.8282, 0.0006], ["S", 0.8178, 0.8304, 0.1304], ["Mo", 0.3175, 0.4945, 0.0668], ["S", 0.9852, 0.1633, 0.0003], ["S", 0.9836, 0.163, 0.1301], ["Mo", 0.4845, 0.8281, 0.0666], ["S", 0.152, 0.4958, 0.0012], ["S", 0.1504, 0.4946, 0.1316], ["Mo", 0.4845, 0.329, 0.0667], ["S", 0.1516, 0.9948, 0.0009], ["S", 0.1517, 0.9956, 0.1307], ["Mo", 0.6507, 0.6616, 0.0662], ["S", 0.3192, 0.3298, 0.0012], ["S", 0.3174, 0.328, 0.1317], ["Mo", 0.8183, 0.9963, 0.0654], ["S", 0.483, 0.6601, 0.0019], ["S", 0.4845, 0.662, 0.1318], ["Mo", 0.6513, 0.1633, 0.0666], ["S", 0.3179, 0.8277, 0.0013], ["S", 0.3179, 0.8291, 0.1315], ["Mo", 0.8175, 0.4953, 0.067], ["S", 0.4851, 0.1634, 0.0013], ["S", 0.4843, 0.1624, 0.1317], ["Mo", 0.9841, 0.8278, 0.066], ["S", 0.6513, 0.495, 0.0015], ["S", 0.651, 0.4963, 0.1319], ["Mo", 0.9843, 0.3292, 0.0658], ["S", 0.6508, 0.9967, 0.0016], ["S", 0.6521, 0.9961, 0.1314], ["Hf", 0.0347, 0.944, 0.6404], ["O", 0.6531, 0.5589, 0.6099], ["O", 0.7386, 0.0969, 0.4209], ["Hf", 0.7494, 0.9069, 0.4231], ["Hf", 0.3539, 0.7381, 0.4941], ["O", 0.5621, 0.8078, 0.8924], ["B", 0.2434, 0.297, 0.4587], ["O", 0.5939, 0.362, 0.2689], ["Hf", 0.0593, 0.4145, 0.727], ["Hf", 0.0221, 0.2454, 0.5865], ["O", 0.6622, 0.6793, 0.8344], ["Hf", 0.0743, 0.716, 0.8074], ["O", 0.9336, 0.8421, 0.5409], ["O", 0.5753, 0.8713, 0.3536], ["O", 0.3746, 0.5825, 0.5312], ["O", 0.8444, 0.2536, 0.7439], ["Hf", 0.6731, 0.7355, 0.6533], ["O", 0.9266, 0.8363, 0.2467], ["Hf", 0.7103, 0.0199, 0.5714], ["O", 0.8505, 0.2134, 0.5386], ["O", 0.0933, 0.1266, 0.234], ["O", 0.4557, 0.5955, 0.6484], ["O", 0.0615, 0.0884, 0.5807], ["O", 0.8309, 0.9794, 0.5055], ["Hf", 0.7557, 0.3794, 0.7557], ["O", 0.2287, 0.6167, 0.689], ["O", 0.1669, 0.0799, 0.6931], ["Hf", 0.8204, 0.8128, 0.7756], ["O", 0.5914, 0.2507, 0.8007], ["Hf", 0.0721, 0.749, 0.5293], ["O", 0.1656, 0.9065, 0.5906], ["O", 0.2944, 0.1019, 0.8078], ["Hf", 0.3033, 0.0043, 0.3263], ["O", 0.9935, 0.1662, 0.3393], ["O", 0.3726, 0.3925, 0.4845], ["O", 0.6651, 0.6445, 0.73], ["Hf", 0.77, 0.6132, 0.4328], ["O", 0.2809, 0.101, 0.4926], ["Hf", 0.8257, 0.5354, 0.6376], ["O", 0.1145, 0.7533, 0.886], ["O", 0.458, 0.9716, 0.3064], ["O", 0.8777, 0.5867, 0.492], ["O", 0.8941, 0.7368, 0.6537], ["O", 0.653, 0.3941, 0.6876], ["O", 0.3316, 0.7416, 0.3967], ["O", 0.3678, 0.9144, 0.6632], ["B", 0.5853, 0.988, 0.3197], ["B", 0.4727, 0.7988, 0.3933], ["Hf", 0.2378, 0.2094, 0.7586], ["O", 0.8459, 0.1172, 0.6369], ["O", 0.2944, 0.8914, 0.4982], ["Hf", 0.8717, 0.2608, 0.3557], ["Hf", 0.4798, 0.4048, 0.6419], ["B", 0.8009, 0.8358, 0.5285], ["O", 0.73, 0.7459, 0.4807], ["O", 0.4851, 0.2502, 0.5951], ["O", 0.9237, 0.6305, 0.3802], ["O", 0.8726, 0.5537, 0.7976], ["B", 0.4774, 0.2516, 0.2922], ["Hf", 0.4946, 0.5467, 0.7824], ["O", 0.1253, 0.6244, 0.4715], ["O", 0.0919, 0.4379, 0.5542], ["B", 0.7296, 0.4273, 0.29], ["O", 0.7139, 0.0937, 0.3103], ["Hf", 0.4002, 0.803, 0.7207], ["O", 0.4824, 0.9846, 0.8796], ["O", 0.3201, 0.3837, 0.5836], ["O", 0.7233, 0.8314, 0.5778], ["O", 0.0542, 0.4509, 0.3583], ["O", 0.9688, 0.0284, 0.4179], ["O", 0.4028, 0.3772, 0.7214], ["O", 0.7894, 0.3669, 0.3175], ["O", 0.8349, 0.3311, 0.4384], ["O", 0.5892, 0.1823, 0.4627], ["O", 0.3654, 0.3773, 0.8299], ["O", 0.0983, 0.8824, 0.4581], ["Hf", 0.1083, 0.6338, 0.3845], ["O", 0.5599, 0.9993, 0.7544], ["Hf", 0.7547, 0.042, 0.7224], ["O", 0.1227, 0.5484, 0.7964], ["O", 0.8499, 0.9141, 0.6956], ["O", 0.1073, 0.281, 0.764], ["B", 0.3598, 0.4517, 0.5332], ["Hf", 0.4424, 0.0522, 0.8061], ["O", 0.1457, 0.7959, 0.3249], ["Hf", 0.3761, 0.9537, 0.5867], ["B", 0.5248, 0.8957, 0.8865], ["O", 0.5939, 0.1178, 0.5934], ["O", 0.8073, 0.5747, 0.2778], ["Hf", 0.4481, 0.2429, 0.4314], ["B", 0.029, 0.0781, 0.3644], ["O", 0.2613, 0.2482, 0.4097], ["Hf", 0.9134, 0.424, 0.5206], ["O", 0.7368, 0.3649, 0.5752], ["O", 0.9275, 0.4851, 0.6947], ["O", 0.5102, 0.8936, 0.5431], ["O", 0.3581, 0.1559, 0.2653], ["B", 0.6077, 0.2485, 0.5877], ["Hf", 0.0636, 0.0357, 0.4955], ["B", 0.2527, 0.9721, 0.4621], ["O", 0.5318, 0.7904, 0.4432], ["O", 0.0087, 0.8487, 0.7874], ["O", 0.7918, 0.9694, 0.7919], ["Hf", 0.2644, 0.5557, 0.6149], ["O", 0.2612, 0.7247, 0.5734], ["O", 0.9802, 0.5835, 0.5818], ["O", 0.4737, 0.2193, 0.3489], ["O", 0.0877, 0.0028, 0.3398], ["O", 0.6012, 0.4394, 0.4226], ["O", 0.5996, 0.8727, 0.6731], ["O", 0.1229, 0.2463, 0.4899], ["O", 0.2849, 0.8419, 0.7776], ["B", 0.712, 0.1981, 0.4448], ["O", 0.7915, 0.7771, 0.3741], ["Hf", 0.9518, 0.7898, 0.3225], ["O", 0.4132, 0.6607, 0.7747], ["O", 0.1184, 0.3641, 0.6533], ["O", 0.3257, 0.0145, 0.41], ["H", 0.9779, 0.9364, 0.2367], ["H", 0.1891, 0.1507, 0.2424], ["H", 0.768, 0.5977, 0.2459], ["H", 0.0627, 0.1582, 0.2663], ["H", 0.6331, 0.7302, 0.8612], ["H", 0.1193, 0.8298, 0.907], ["H", 0.2227, 0.5826, 0.8022], ["H", 0.3887, 0.3288, 0.8577]]}, "structure_after_r2scan": {"lattice_angstrom": [[11.0, 0.0, 0.0], [-5.5, 9.526, 0.0], [0.0, 0.0, 23.858]], "sites_fractional": [["Mo", 0.1132, 0.6438, 0.0663], ["S", 0.7795, 0.3105, 0.0006], ["S", 0.7802, 0.3108, 0.1319], ["Mo", 0.2807, 0.9771, 0.0658], ["S", 0.9459, 0.6428, 0.0009], ["S", 0.9464, 0.6442, 0.1317], ["Mo", 0.1131, 0.1438, 0.0656], ["S", 0.7797, 0.8102, 0.0002], ["S", 0.7794, 0.8103, 0.1311], ["Mo", 0.2796, 0.4768, 0.0663], ["S", 0.9464, 0.144, 0.0002], ["S", 0.9464, 0.1438, 0.1309], ["Mo", 0.4466, 0.81, 0.0666], ["S", 0.1133, 0.4774, 0.0007], ["S", 0.1126, 0.4767, 0.1317], ["Mo", 0.4465, 0.3103, 0.066], ["S", 0.1134, 0.9763, 0.0002], ["S", 0.1139, 0.9771, 0.1306], ["Mo", 0.6129, 0.6438, 0.0658], ["S", 0.2802, 0.3109, 0.0004], ["S", 0.2796, 0.3096, 0.1313], ["Mo", 0.7802, 0.9771, 0.0658], ["S", 0.4454, 0.6428, 0.001], ["S", 0.4466, 0.6432, 0.1319], ["Mo", 0.6133, 0.1445, 0.0665], ["S", 0.2808, 0.8097, 0.001], ["S", 0.2799, 0.8108, 0.1319], ["Mo", 0.7798, 0.4771, 0.0662], ["S", 0.4471, 0.1442, 0.0004], ["S", 0.4465, 0.1438, 0.1315], ["Mo", 0.9461, 0.81, 0.0659], ["S", 0.6132, 0.477, 0.0005], ["S", 0.6131, 0.4775, 0.1315], ["Mo", 0.9462, 0.3104, 0.0659], ["S", 0.6134, 0.978, 0.0018], ["S", 0.614, 0.9774, 0.1319], ["Hf", 0.0472, 0.9503, 0.6416], ["O", 0.6631, 0.5616, 0.6101], ["O", 0.7489, 0.1015, 0.4216], ["Hf", 0.7619, 0.9123, 0.4228], ["Hf", 0.3665, 0.7442, 0.4945], ["O", 0.5725, 0.8095, 0.8922], ["B", 0.2511, 0.3, 0.4594], ["O", 0.6041, 0.3685, 0.2703], ["Hf", 0.0702, 0.419, 0.7264], ["Hf", 0.0359, 0.2513, 0.5857], ["O", 0.6753, 0.6848, 0.8339], ["Hf", 0.0842, 0.722, 0.8053], ["O", 0.9443, 0.8472, 0.5406], ["O", 0.5872, 0.8756, 0.3539], ["O", 0.3861, 0.5874, 0.5309], ["O", 0.8559, 0.2591, 0.7432], ["Hf", 0.6832, 0.7399, 0.6523], ["O", 0.9348, 0.8411, 0.2473], ["Hf", 0.7222, 0.0246, 0.5722], ["O", 0.8624, 0.2192, 0.5388], ["O", 0.0965, 0.1321, 0.2342], ["O", 0.4664, 0.5996, 0.6474], ["O", 0.0721, 0.0917, 0.5814], ["O", 0.8425, 0.9854, 0.5058], ["Hf", 0.7661, 0.3844, 0.7549], ["O", 0.2407, 0.6245, 0.688], ["O", 0.1824, 0.0905, 0.6924], ["Hf", 0.8329, 0.816, 0.7741], ["O", 0.6045, 0.2562, 0.8008], ["Hf", 0.0837, 0.754, 0.5298], ["O", 0.1762, 0.9121, 0.5906], ["O", 0.3075, 0.1076, 0.8072], ["Hf", 0.3141, 0.0108, 0.3269], ["O", 0.007, 0.1733, 0.3412], ["O", 0.382, 0.397, 0.4836], ["O", 0.6764, 0.6495, 0.7289], ["Hf", 0.7819, 0.6185, 0.4331], ["O", 0.2944, 0.1062, 0.4942], ["Hf", 0.8379, 0.5406, 0.637], ["O", 0.1139, 0.7582, 0.8837], ["O", 0.4728, 0.9822, 0.3089], ["O", 0.8879, 0.5919, 0.4925], ["O", 0.9057, 0.7412, 0.6526], ["O", 0.663, 0.3974, 0.6871], ["O", 0.3436, 0.7458, 0.397], ["O", 0.3786, 0.9195, 0.662], ["B", 0.5986, 0.9942, 0.3211], ["B", 0.4849, 0.8037, 0.3938], ["Hf", 0.2505, 0.2166, 0.7592], ["O", 0.8596, 0.1232, 0.6368], ["O", 0.3065, 0.8963, 0.4979], ["Hf", 0.8836, 0.2666, 0.3564], ["Hf", 0.4905, 0.408, 0.6419], ["B", 0.8123, 0.8417, 0.5282], ["O", 0.7429, 0.7528, 0.4799], ["O", 0.4952, 0.2512, 0.5954], ["O", 0.9366, 0.6368, 0.3811], ["O", 0.8805, 0.563, 0.7951], ["B", 0.4861, 0.2585, 0.2929], ["Hf", 0.5077, 0.5526, 0.7823], ["O", 0.1343, 0.6286, 0.4715], ["O", 0.1039, 0.4441, 0.5538], ["B", 0.7394, 0.4324, 0.2912], ["O", 0.7287, 0.0977, 0.3114], ["Hf", 0.4118, 0.8102, 0.7206], ["O", 0.4956, 0.9888, 0.8795], ["O", 0.3306, 0.3866, 0.5828], ["O", 0.7327, 0.8342, 0.577], ["O", 0.0655, 0.4573, 0.359], ["O", 0.981, 0.0332, 0.4188], ["O", 0.4146, 0.3832, 0.7215], ["O", 0.7978, 0.3713, 0.3195], ["O", 0.8465, 0.3356, 0.4388], ["O", 0.6003, 0.188, 0.4631], ["O", 0.3743, 0.3843, 0.8294], ["O", 0.1112, 0.8889, 0.4585], ["Hf", 0.1212, 0.6405, 0.3847], ["O", 0.5719, 0.0061, 0.7536], ["Hf", 0.767, 0.0478, 0.7221], ["O", 0.132, 0.5536, 0.7952], ["O", 0.8616, 0.9186, 0.6942], ["O", 0.1167, 0.2847, 0.7631], ["B", 0.3705, 0.4564, 0.5328], ["Hf", 0.4552, 0.0577, 0.8068], ["O", 0.1579, 0.8024, 0.3253], ["Hf", 0.3881, 0.9631, 0.586], ["B", 0.5368, 0.8991, 0.8866], ["O", 0.6078, 0.1229, 0.5945], ["O", 0.8189, 0.5797, 0.2787], ["Hf", 0.4581, 0.2484, 0.4327], ["B", 0.0435, 0.0851, 0.3656], ["O", 0.2641, 0.2462, 0.4108], ["Hf", 0.9257, 0.4293, 0.5204], ["O", 0.7475, 0.3696, 0.5751], ["O", 0.939, 0.4903, 0.6942], ["O", 0.5218, 0.8999, 0.5431], ["O", 0.3682, 0.1618, 0.2658], ["B", 0.62, 0.2528, 0.5882], ["Hf", 0.0752, 0.04, 0.4961], ["B", 0.2656, 0.978, 0.4627], ["O", 0.5445, 0.7964, 0.4438], ["O", 0.0242, 0.856, 0.7814], ["O", 0.8032, 0.972, 0.7906], ["Hf", 0.2752, 0.5624, 0.6147], ["O", 0.2726, 0.731, 0.5728], ["O", 0.9924, 0.588, 0.5817], ["O", 0.4798, 0.2285, 0.35], ["O", 0.0995, 0.0081, 0.3405], ["O", 0.6131, 0.4442, 0.4245], ["O", 0.612, 0.8794, 0.6717], ["O", 0.1328, 0.2509, 0.4921], ["O", 0.2977, 0.8482, 0.7776], ["B", 0.7229, 0.2029, 0.4453], ["O", 0.8036, 0.7824, 0.3739], ["Hf", 0.9635, 0.7948, 0.3226], ["O", 0.4262, 0.6655, 0.7728], ["O", 0.1303, 0.3709, 0.6526], ["O", 0.3379, 0.0213, 0.4105], ["H", 0.984, 0.941, 0.2366], ["H", 0.1932, 0.1569, 0.241], ["H", 0.78, 0.6047, 0.2472], ["H", 0.0691, 0.164, 0.2673], ["H", 0.6463, 0.7358, 0.8608], ["H", 0.1051, 0.8195, 0.91], ["H", 0.2301, 0.5857, 0.804], ["H", 0.3871, 0.3397, 0.8617]]}, "definitions": "The barrier for holes is the channel's valence edge less the insulator's, and that for electrons is the insulator's conduction edge less the channel's. By our own rule, the glass's valence edge passes over one filled level for every 20 anions, which in oxides usually puts it 0.2 to 0.7 eV under the highest, and with nitrogen can put it further. Its conduction edge passes over up to as many empty levels that are spread over fewer than ten atoms.", "run_times": ["r²SCAN and HSE06 on the channel in our DFT code, 2 runs (3 to 12 atoms): 8 to 30 s each on 16 vCPUs (AMD EPYC, Intel Xeon).", "melt, quench and vibrations of the glass with PET-MAD, 6 runs (114 atoms): 2,538 to 2,713 s each on 4 vCPUs (AMD EPYC).", "r²SCAN relaxation of the glass in our DFT code, 6 runs (114 atoms): 170 to 969 s each on 16 vCPUs (AMD EPYC, Intel Xeon).", "levels of the glass in our DFT code, once with HSE06 and twice with dielectric-dependent PBE0, 6 runs (114 atoms): 505 to 909 s each on 16 vCPUs (AMD EPYC, Intel Xeon).", "melt and quench of the film with PET-MAD, 16 runs (126 atoms): 1,660 to 2,568 s each on 4 vCPUs (AMD EPYC).", "relaxation of the sheet on the film with PET-MAD and D3, 16 runs (162 atoms): 400 to 730 s each on 4 vCPUs (AMD EPYC).", "r²SCAN+rVV10 relaxation of the stack in our DFT code, 16 runs (162 atoms): 93 to 201 s each on 16 vCPUs (AMD EPYC, Intel Xeon)."]}